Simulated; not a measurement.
{"material": "amorphous In₇₇Zn₂₃ oxide", "nominal_atomic_percent": {"In": 32.29, "O": 58.07, "Zn": 9.64}, "how_its_cells_were_made": "The learned potential PET-MAD-S 1.6 cooled 6 melts of about 99 atoms (starting temperature 3100 to 3600 K) at 69 to 79 K/ps, with its pressure corrected to DFT's, to 45% of their starting temperature, and then to 300 K in a few ps. VASP, in r²SCAN+rVV10 without spin, then relaxed each glass's atoms and volume at 0 K. Springs kept the hot anions from pairing. So fast a quench leaves more disorder than a real glass has, and the composition may really crystallise or unmix.", "cell": "Number 4 of 6. One cell's values scatter about the glass's.", "atoms_in_the_cell": {"In": 32, "O": 57, "Zn": 9}, "structure": {"method": "A learned potential's quench, last relaxed in r²SCAN+rVV10 by our DFT code.", "cubic_cell_side_angstrom": 10.844, "positions_angstrom": {"In": [[2.79, 5.39, 7.56], [5.69, 5.78, 6.14], [6.28, 2.57, 0.56], [5.05, 2.73, 8.06], [10.11, 9.47, 0.03], [3.61, 1.59, 2.01], [7.73, 0.71, 2.81], [8.67, 1.84, 5.66], [10.06, 2.29, 0.27], [4.98, 10.49, 3.96], [4.63, 10.61, 9.35], [7.66, 0.71, 8.62], [2.79, 3.02, 5.2], [8.14, 3.96, 8.45], [1.9, 1.17, 9.67], [4.26, 8.33, 1.55], [5.65, 3.31, 4.28], [2.27, 0.05, 6.69], [2.55, 7.96, 9.57], [10.39, 9.78, 7.62], [5.61, 5.91, 9.65], [4.54, 5.06, 1.92], [10.78, 4.62, 5.76], [8.97, 6.01, 0.36], [2.51, 4.51, 10.56], [4.54, 8.56, 6.94], [7.04, 7.23, 3.62], [7.11, 9.08, 0.48], [7.6, 9.33, 6.07], [8.26, 4.08, 2.79], [0.7, 4.04, 2.6], [2.84, 6.2, 4.16]], "O": [[5.92, 1.42, 9.65], [3.2, 0.42, 0.19], [6.84, 5.69, 7.84], [4.26, 7.11, 8.46], [8.78, 0.14, 6.91], [7.34, 7.19, 10.32], [1.52, 2.13, 2.35], [3.6, 9.72, 5.43], [5.15, 9.11, 10.65], [8.97, 8.23, 7.26], [9.36, 5.63, 9.14], [3.88, 4.29, 3.73], [1.53, 4.6, 4.46], [0.32, 0.41, 0.17], [4.23, 1.67, 4.12], [8.06, 6.08, 2.21], [1.6, 3.75, 7.0], [0.38, 6.44, 6.59], [3.97, 3.27, 0.76], [1.26, 7.48, 3.74], [0.69, 0.72, 8.03], [9.97, 4.24, 1.15], [1.94, 5.39, 1.59], [6.22, 8.76, 2.42], [0.37, 8.59, 9.16], [6.21, 3.88, 2.21], [8.28, 2.18, 1.38], [3.5, 1.3, 8.11], [1.03, 3.05, 9.96], [3.41, 10.01, 2.69], [7.03, 2.43, 7.34], [6.85, 4.19, 10.15], [3.67, 6.51, 6.04], [6.03, 9.98, 7.7], [6.88, 10.66, 4.61], [0.68, 10.05, 2.88], [1.55, 1.4, 5.28], [9.57, 3.36, 6.85], [2.26, 8.42, 0.72], [9.15, 2.22, 9.25], [4.65, 3.76, 6.23], [4.23, 6.3, 0.3], [6.8, 5.26, 4.53], [7.49, 2.49, 4.13], [8.67, 9.95, 1.66], [1.7, 6.04, 9.26], [3.05, 9.55, 8.29], [8.37, 9.94, 9.77], [0.77, 9.42, 5.95], [9.93, 3.86, 3.99], [5.74, 0.93, 1.9], [4.45, 6.88, 3.05], [4.04, 4.35, 8.96], [10.26, 7.58, 0.86], [8.87, 8.26, 4.46], [6.13, 7.85, 5.63], [9.51, 0.68, 4.06]], "Zn": [[1.05, 7.19, 1.76], [0.53, 1.03, 3.67], [10.63, 7.78, 5.31], [9.71, 9.53, 3.3], [1.81, 10.28, 1.33], [10.81, 6.72, 8.48], [2.0, 9.3, 4.16], [0.17, 2.67, 8.05], [8.06, 7.18, 8.5]]}}, "density": {"method": "The volume that VASP's r²SCAN+rVV10 gave after the learned potential's quench.", "known_error": "It was 4% from the measured density (root mean square) in 45 oxide glasses and dense films.", "g_per_cm3": 6.74}, "thermal_conductivity": {"method": "Calculated by the harmonic theory of Allen and Feldman, in r²SCAN+rVV10 without spin, by our plane-wave PAW DFT code. That relaxed the cell's atoms again at its volume, to 0.003 eV/Å, and found its force constants by perturbation theory, at 500 eV and Γ. They were interpolated to 4×4×4 wavevectors, with the long-ranged forces of the Born charges. A mode's diffusivity sums its couplings to the others by the heat flux, and we gave that sum's delta function a Gaussian's standard deviation of 0.99 meV, which is four spacings of the lower half of the modes. The modes have Bose–Einstein statistics, and the structure is frozen at every temperature. Anharmonicity, the long free paths of sound waves, any electrons' heat and a film's interfaces are left out.", "known_error": "It usually reads low, and it failed its check on films. For about 55 bulk oxide glasses at room temperature, it gave a median 0.8 of the measured value, and 0.65 to 1.1 for eight in ten. About a quarter of those were measured as diffusivities, which we multiplied by our own heat capacities. For 19 oxide and nitride films the median was 0.8 too, but that range was 0.5 to 1.6, and it predicted the changes between one laboratory's films no better than assuming none. In–Zn and In–Ga–Zn oxides read 0.45 to 0.75, and no oxide of Hf or Zr could be checked. Other temperatures are nearly unchecked, and the cold values can be much lower still, as Si₃N₄'s was at 100 K.", "at_300_k_w_per_m_k": 0.825, "along_x_y_and_z_at_300_k_w_per_m_k": [0.823, 0.81, 0.842], "by_temperature_w_per_m_k": {"100 K": 0.472, "150 K": 0.616, "200 K": 0.714, "250 K": 0.78, "300 K": 0.825, "400 K": 0.878, "500 K": 0.907, "600 K": 0.923}}, "dielectric_response": {"method": "Perturbation theory in r²SCAN+rVV10 by our DFT code, on a shifted 2×2×2 mesh, with the ions' part from the harmonic modes at Γ. One soft mode can dominate that part in a cell.", "known_error": "These weren't themselves checked against measurements. In 356 oxide cells both constants were a median 2% above those of a method in VASP, whose static constant erred by about 25% against measured oxides. That one was 1.6 to 1.8 times too high for five of nine films with much La or Zr, and only 0.4 to 0.6 of the four highest measured constants, those of Nb₂O₅, SrTa₂O₆, LaLuO₃ and a bismuth borate.", "electronic_dielectric_constant": 4.55, "static_dielectric_constant": 16.3, "mean_born_charges_e": {"In": 3.25, "O": -2.17, "Zn": 2.19}}, "run_times": ["r²SCAN+rVV10 relaxation, perturbation theory with a field and Allen–Feldman sums in our DFT code (98 atoms): 588 s on 16 vCPUs (AMD EPYC)."]}